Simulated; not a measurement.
{"material": "amorphous SiO₂/largely crystalline HfO₂ with an oxide layer of 50% U and 50% Zr", "family": "dipole layers between amorphous silica and largely crystalline hafnia", "design": {"dopant": "U", "codopant": "Zr", "share": 50}, "added_cations_1e14_per_cm2": {"U": 3.63, "Zr": 3.63}, "method": "Learned potentials made this structure. NEP89 quenched the two films, and PET-MAD relaxed them, and then, with every mass set to 25 u, melted the middle of the stack at 5000 K, held it at 3200 K for 4.5 ps, cooled it to 1400 K in 9 ps and then to 100 K, and relaxed it. r²SCAN at 500 eV (PAW, Γ point, dipole correction) then relaxed it for up to 12 steps, towards 0.12 eV/Å. Atoms tagged 0 stayed where the potentials put them, and those tagged 2 moved as one body. The undoped stacks' and crystalline oxides' values were calculated beforehand in the DFT code, with the same PAW files. A threshold shift is the vacuum step of a blank, which is the same stack with a layer of HfO₂, less this stack's.", "check_against_measurements": "This method missed its check: for six elements, differences between mean shifts were 0.32 V off, where 0.25 was allowed and predicting no change gives 0.44. That supports a large change's direction, and not its size. The other quantities are unchecked. No measured shift was compared for U. No measured shift was compared for Zr.", "limits": "There is no silicon channel, gate metal or fixed charge, and the layer was put at the interface by hand. The potentials have no explicit long-range electrostatics. PET-MAD's energies favour large dipoles more than r²SCAN's do, so it probably exaggerates differences between layers. The slab's free faces can set its gap. The melt's height is fixed by an assumed volume for each oxide, which the added thickness mostly repeats.", "note": "This is one small glass. Its step scatters from glass to glass by 0.6 to 1.2 V, depending on the layer, so only the mean of many is a prediction. A state's shares are as the DFT code divides it among the atoms, and another division would give other shares.", "zero_of_the_shifts": "The blank only adds HfO₂ to HfO₂, which should shift nothing, yet its vacuum step lies 0.26 ± 0.05 V from that of the stack with no layer, for an unknown cause. So the zero of these shifts is unsure by about that much, and those from the blank were mostly more negative than the measured ones. This layer's mean shift is negative from the blank and positive from the stack with no layer, so the calculation doesn't show which way it moves a threshold.", "threshold_shift_of_all_cells_V": {"mean": -0.184, "standard_error": 0.067, "cells": 123, "mean_from_the_stack_with_no_layer": 0.084}, "r2SCAN": {"vacuum_step_hafnia_less_silica_eV": -1.226, "slab_gap_eV": 1.841, "highest_filled_state_shares": {"O": 0.95, "Si": 0.0, "Hf": 0.04, "Zr": 0.0, "U": 0.01}, "lowest_empty_state_shares": {"O": 0.12, "Si": 0.0, "Hf": 0.01, "Zr": 0.0, "U": 0.87}, "threshold_shift_V": -0.396, "largest_force_left_eV_per_angstrom": 0.093, "dopants": {"U": {"effective_coordination_number": 5.34, "oxygen_bond_angstrom": 2.071, "share_of_its_oxygens_on_Si": 0.09, "share_of_its_oxygens_on_Hf": 0.77}, "Zr": {"effective_coordination_number": 5.48, "oxygen_bond_angstrom": 2.076, "share_of_its_oxygens_on_Si": 0.23, "share_of_its_oxygens_on_Hf": 0.68}}, "Si_O_Si_bridges": 44, "oxygens_on_one_Si": 8, "O_O_bonds": 0}, "structure_from_the_learned_potentials": {"cell_angstrom": [10.5, 10.5, 30.0], "elements": "O Si O Si O O O Si Si Si Si O O O O O O O Si O O O O O O O O Si Si O O O Si Si Si Si O O O O O Si O Si Si O O Si O O O Si Si Si O O Si O O O O O O O O O O Si Si O O Si O O O O Hf O Hf O Hf O O O O O O O Hf O O O O Hf O Hf Hf Hf Hf Hf O O O O O O O O Hf Hf O O O O O O O O Hf Hf O O Hf O Hf O O Hf O Hf O Hf O O Hf O Hf O Hf Hf O Hf O O O O O Zr O O O Zr U O O O U O O O O O Zr O O U Zr O U O O O", "tags": "1110001101110111100011001101110100101100111100011110000000010000010000011221121111111212211212212211222212111121112221121222222221121121221211221111111111111111111111111111", "positions_angstrom": [[0.087, 10.329, 11.896], [3.363, 2.196, 12.145], [6.831, 2.401, 10.217], [8.991, 2.382, 6.445], [5.299, 9.043, 7.344], [9.316, 6.219, 5.359], [3.035, 1.378, 13.505], [9.261, 10.176, 10.948], [4.609, 7.704, 7.927], [2.095, 4.897, 11.446], [6.529, 2.645, 11.811], [0.421, 9.492, 16.717], [9.418, 9.768, 7.706], [7.225, 1.622, 12.824], [7.259, 5.273, 9.926], [3.122, 6.177, 11.478], [4.414, 5.125, 9.577], [3.86, 3.095, 8.232], [1.38, 1.75, 6.804], [6.755, 5.609, 5.351], [2.588, 3.642, 12.39], [4.542, 7.666, 9.565], [10.026, 8.776, 5.358], [5.055, 3.831, 6.092], [6.985, 4.154, 12.239], [8.872, 0.9, 9.961], [8.08, 2.36, 7.799], [4.492, 6.391, 10.595], [10.103, 6.369, 11.346], [0.56, 7.679, 11.564], [10.437, 7.407, 7.556], [8.574, 6.32, 12.0], [5.292, 5.45, 6.025], [2.692, 6.386, 6.376], [2.513, 0.626, 9.482], [8.342, 5.941, 8.984], [6.295, 3.749, 16.9], [9.803, 5.91, 9.793], [0.071, 2.704, 6.717], [8.96, 0.892, 5.74], [2.011, 4.315, 9.919], [2.024, 6.89, 15.195], [0.599, 5.223, 11.955], [1.229, 9.199, 11.477], [9.948, 10.167, 6.208], [8.339, 5.241, 7.544], [8.464, 3.611, 5.526], [7.605, 1.494, 9.119], [2.464, 9.234, 12.507], [0.645, 7.553, 14.687], [2.78, 1.536, 10.796], [4.161, 2.634, 6.71], [5.199, 0.071, 7.859], [8.218, 5.172, 5.925], [0.951, 0.298, 6.206], [2.693, 2.35, 6.038], [10.4, 7.28, 5.926], [2.547, 5.174, 7.469], [3.906, 0.121, 8.837], [9.84, 8.988, 9.997], [8.208, 7.57, 8.825], [5.4, 6.366, 7.392], [3.919, 6.022, 5.342], [6.625, 0.3, 8.566], [1.715, 1.569, 8.367], [1.8, 9.754, 10.011], [4.995, 1.237, 6.733], [9.597, 8.398, 8.556], [3.162, 4.442, 8.797], [3.12, 7.67, 7.27], [1.366, 6.71, 5.524], [7.175, 5.581, 11.526], [5.594, 0.843, 19.208], [1.797, 9.74, 24.654], [1.798, 6.242, 24.658], [5.489, 9.913, 13.761], [3.848, 4.353, 20.51], [1.795, 2.739, 24.655], [9.582, 1.027, 16.836], [7.926, 7.756, 19.052], [9.378, 4.806, 17.15], [2.834, 8.277, 18.722], [2.695, 0.654, 18.746], [5.35, 6.306, 21.068], [2.897, 4.738, 18.537], [4.202, 4.492, 22.645], [8.444, 9.556, 17.295], [9.452, 4.497, 22.644], [2.948, 7.99, 24.23], [5.317, 9.647, 21.002], [0.039, 9.74, 20.976], [9.455, 7.989, 22.645], [0.122, 6.234, 20.981], [2.944, 0.99, 24.227], [6.723, 0.992, 22.841], [1.327, 9.729, 19.313], [0.362, 9.74, 23.125], [5.613, 6.241, 23.129], [3.973, 1.038, 20.512], [1.617, 6.319, 18.9], [9.448, 0.996, 22.642], [1.477, 4.492, 22.84], [9.488, 9.744, 24.593], [9.486, 2.744, 24.595], [8.056, 10.006, 20.235], [9.49, 6.241, 24.6], [2.345, 5.492, 14.454], [8.106, 6.15, 20.941], [2.929, 1.451, 16.973], [6.654, 6.247, 19.536], [6.727, 4.493, 22.839], [10.388, 0.726, 18.806], [2.843, 2.692, 20.63], [3.285, 7.983, 15.018], [4.198, 0.991, 22.645], [7.049, 6.241, 24.658], [4.239, 9.742, 24.602], [2.735, 9.76, 20.807], [4.026, 8.142, 17.023], [8.194, 0.992, 24.226], [7.64, 1.207, 17.909], [4.239, 6.239, 24.598], [8.198, 7.991, 24.229], [1.482, 7.991, 22.839], [2.944, 4.489, 24.229], [7.046, 2.743, 24.656], [6.729, 7.99, 22.841], [5.609, 2.743, 23.128], [7.048, 9.74, 24.655], [9.412, 1.128, 20.528], [0.046, 4.953, 18.799], [5.61, 9.74, 23.13], [4.413, 2.531, 17.896], [10.49, 2.792, 21.017], [0.359, 2.742, 23.126], [5.7, 9.397, 17.089], [8.196, 4.492, 24.228], [1.473, 0.991, 22.838], [4.02, 8.086, 20.572], [0.361, 6.242, 23.129], [5.351, 2.792, 20.904], [9.358, 7.851, 20.534], [4.204, 7.997, 22.648], [4.236, 2.741, 24.597], [2.126, 6.782, 16.856], [0.272, 7.958, 19.073], [10.471, 3.098, 13.785], [4.324, 4.548, 17.104], [8.967, 0.247, 15.036], [5.36, 4.662, 19.062], [2.825, 6.295, 20.527], [7.452, 10.304, 13.628], [1.455, 3.49, 14.712], [8.086, 2.626, 20.167], [4.893, 6.413, 16.756], [5.774, 6.431, 11.608], [6.831, 9.658, 18.67], [3.452, 10.304, 16.061], [7.962, 4.747, 18.785], [9.038, 2.909, 16.747], [5.338, 7.819, 18.994], [9.032, 6.619, 16.486], [3.578, 9.883, 14.019], [8.039, 9.681, 11.853], [8.111, 8.352, 14.48], [9.538, 8.533, 15.736], [9.364, 4.501, 20.482], [0.582, 4.59, 16.139], [6.53, 2.766, 18.618], [4.916, 2.53, 11.964], [3.192, 3.3, 15.799], [1.055, 1.743, 16.26]]}, "structure_after_r2SCAN": {"cell_angstrom": [10.5, 10.5, 30.0], "elements": "O Si O Si O O O Si Si Si Si O O O O O O O Si O O O O O O O O Si Si O O O Si Si Si Si O O O O O Si O Si Si O O Si O O O Si Si Si O O Si O O O O O O O O O O Si Si O O Si O O O O Hf O Hf O Hf O O O O O O O Hf O O O O Hf O Hf Hf Hf Hf Hf O O O O O O O O Hf Hf O O O O O O O O Hf Hf O O Hf O Hf O O Hf O Hf O Hf O O Hf O Hf O Hf Hf O Hf O O O O O Zr O O O Zr U O O O U O O O O O Zr O O U Zr O U O O O", "tags": "1110001101110111100011001101110100101100111100011110000000010000010000011221121111111212211212212211222212111121112221121222222221121121221211221111111111111111111111111111", "positions_angstrom": [[0.02, 10.33, 11.886], [3.3, 2.215, 12.128], [6.774, 2.426, 10.182], [8.991, 2.382, 6.445], [5.299, 9.043, 7.344], [9.316, 6.219, 5.359], [2.96, 1.376, 13.461], [9.206, 10.19, 10.923], [4.609, 7.704, 7.927], [2.049, 4.904, 11.418], [6.444, 2.69, 11.762], [0.025, 9.658, 16.823], [9.418, 9.768, 7.706], [7.102, 1.639, 12.765], [7.231, 5.305, 9.917], [3.087, 6.169, 11.475], [4.405, 5.123, 9.591], [3.86, 3.095, 8.232], [1.38, 1.75, 6.804], [6.755, 5.609, 5.351], [2.475, 3.639, 12.382], [4.518, 7.666, 9.564], [10.026, 8.776, 5.358], [5.055, 3.831, 6.092], [6.944, 4.175, 12.22], [8.851, 0.93, 9.952], [8.08, 2.36, 7.799], [4.46, 6.398, 10.594], [10.059, 6.366, 11.348], [0.521, 7.664, 11.552], [10.437, 7.407, 7.556], [8.538, 6.327, 12.004], [5.292, 5.45, 6.025], [2.692, 6.386, 6.376], [2.505, 0.622, 9.47], [8.342, 5.941, 8.984], [5.545, 3.461, 16.898], [9.788, 5.891, 9.8], [0.071, 2.704, 6.717], [8.96, 0.892, 5.74], [1.988, 4.326, 9.899], [1.648, 6.973, 15.114], [0.551, 5.207, 11.954], [1.15, 9.203, 11.425], [9.948, 10.167, 6.208], [8.339, 5.241, 7.544], [8.464, 3.611, 5.526], [7.583, 1.511, 9.11], [2.383, 9.23, 12.454], [0.291, 7.714, 14.665], [2.752, 1.543, 10.777], [4.161, 2.634, 6.71], [5.199, 0.071, 7.859], [8.218, 5.172, 5.925], [0.951, 0.298, 6.206], [2.693, 2.35, 6.038], [10.4, 7.28, 5.926], [2.547, 5.174, 7.469], [3.906, 0.121, 8.837], [9.831, 8.996, 9.998], [8.208, 7.57, 8.825], [5.4, 6.366, 7.392], [3.919, 6.022, 5.342], [6.625, 0.3, 8.566], [1.715, 1.569, 8.367], [1.756, 9.763, 9.978], [4.995, 1.237, 6.733], [9.597, 8.398, 8.556], [3.162, 4.442, 8.797], [3.12, 7.67, 7.27], [1.366, 6.71, 5.524], [7.136, 5.603, 11.513], [4.944, 0.944, 18.814], [1.111, 9.89, 24.453], [1.112, 6.392, 24.457], [5.316, 9.933, 13.715], [3.118, 4.428, 20.361], [1.11, 2.889, 24.453], [9.12, 1.18, 16.776], [7.262, 7.914, 18.756], [8.8, 4.867, 16.953], [2.178, 8.328, 18.599], [2.1, 0.676, 18.564], [4.716, 6.504, 20.849], [2.168, 4.877, 18.495], [3.516, 4.642, 22.443], [7.914, 9.845, 17.13], [8.766, 4.647, 22.442], [2.262, 8.14, 24.028], [4.641, 9.865, 20.774], [-0.637, 9.904, 20.768], [8.77, 8.139, 22.444], [-0.528, 6.364, 20.757], [2.258, 1.14, 24.026], [6.037, 1.142, 22.64], [0.653, 9.843, 19.114], [-0.324, 9.89, 22.924], [4.927, 6.391, 22.928], [3.282, 1.148, 20.273], [0.93, 6.466, 18.887], [8.763, 1.146, 22.441], [0.791, 4.642, 22.639], [8.802, 9.894, 24.392], [8.8, 2.894, 24.393], [7.419, 9.936, 20.242], [8.804, 6.391, 24.399], [1.944, 5.554, 14.389], [7.422, 6.336, 20.668], [2.389, 1.531, 16.836], [5.95, 6.404, 19.276], [6.041, 4.643, 22.637], [9.894, 0.951, 18.701], [2.142, 2.78, 20.589], [2.973, 7.981, 14.974], [3.512, 1.141, 22.443], [6.363, 6.391, 24.456], [3.553, 9.892, 24.401], [2.057, 9.884, 20.649], [3.55, 8.16, 17.01], [7.508, 1.142, 24.025], [7.392, 1.327, 18.452], [3.553, 6.389, 24.396], [7.512, 8.141, 24.027], [0.796, 8.141, 22.637], [2.259, 4.639, 24.027], [6.36, 2.893, 24.454], [6.043, 8.14, 22.639], [4.923, 2.893, 22.927], [6.362, 9.89, 24.454], [8.655, 1.264, 20.275], [-0.584, 5.026, 18.578], [4.924, 9.89, 22.928], [3.494, 2.751, 18.069], [9.756, 2.925, 20.777], [-0.327, 2.892, 22.924], [5.24, 9.431, 16.902], [7.51, 4.642, 24.027], [0.787, 1.141, 22.636], [3.334, 8.242, 20.425], [-0.325, 6.392, 22.927], [4.676, 2.845, 20.678], [8.636, 8.05, 20.338], [3.518, 8.147, 22.446], [3.55, 2.891, 24.396], [1.714, 6.762, 16.752], [-0.433, 8.076, 18.896], [10.151, 2.967, 13.49], [3.594, 4.61, 17.102], [8.754, 0.257, 14.928], [4.703, 4.765, 18.987], [2.156, 6.426, 20.458], [7.262, 10.302, 13.506], [1.004, 3.592, 14.473], [7.288, 2.951, 20.316], [4.502, 6.418, 16.919], [5.737, 6.451, 11.612], [6.247, 9.785, 18.551], [3.013, 10.373, 15.979], [7.292, 4.848, 18.552], [8.339, 2.957, 16.616], [4.696, 8.073, 18.87], [8.582, 6.766, 16.466], [3.404, 9.905, 14.0], [7.944, 9.678, 11.761], [7.837, 8.407, 14.41], [9.169, 8.645, 15.759], [8.711, 4.67, 20.307], [-0.137, 4.66, 15.723], [5.944, 2.919, 18.707], [4.831, 2.635, 11.931], [2.693, 3.352, 15.679], [0.53, 1.897, 16.142]]}, "run_times": ["melt and quench of 2 cells with the learned potential PET-MAD, 64 runs (172 atoms): 4,223 to 6,069 s each on 4 vCPUs (AMD EPYC).", "r²SCAN relaxation, 127 runs (172 atoms): 439 to 5,403 s each on 16 vCPUs (AMD EPYC, Intel Xeon).", "HSE06 single point, 4 runs (172 atoms): 706 to 1,193 s each on 16 vCPUs (AMD EPYC, Intel Xeon)."]}